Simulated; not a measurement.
{"material": "amorphous SiO₂/largely crystalline HfO₂ with an oxide layer of 50% Ge and 50% Tl", "family": "dipole layers between amorphous silica and largely crystalline hafnia", "design": {"dopant": "Tl", "codopant": "Ge", "share": 50}, "added_cations_1e14_per_cm2": {"Ge": 3.63, "Tl": 3.63}, "method": "Learned potentials made this structure. NEP89 quenched the two films, and PET-MAD relaxed them, and then, with every mass set to 25 u, melted the middle of the stack at 5000 K, held it at 3200 K for 4.5 ps, cooled it to 1400 K in 9 ps and then to 100 K, and relaxed it. r²SCAN at 500 eV (PAW, Γ point, dipole correction) then relaxed it for up to 12 steps, towards 0.12 eV/Å. Atoms tagged 0 stayed where the potentials put them, and those tagged 2 moved as one body. The undoped stacks' and crystalline oxides' values were calculated beforehand in the DFT code, with the same PAW files. A threshold shift is the vacuum step of a blank, which is the same stack with a layer of HfO₂, less this stack's.", "check_against_measurements": "This method missed its check: for six elements, differences between mean shifts were 0.32 V off, where 0.25 was allowed and predicting no change gives 0.44. That supports a large change's direction, and not its size. The other quantities are unchecked. No measured shift was compared for Ge. No measured shift was compared for Tl.", "limits": "There is no silicon channel, gate metal or fixed charge, and the layer was put at the interface by hand. The potentials have no explicit long-range electrostatics. PET-MAD's energies favour large dipoles more than r²SCAN's do, so it probably exaggerates differences between layers. The slab's free faces can set its gap. The melt's height is fixed by an assumed volume for each oxide, which the added thickness mostly repeats.", "note": "This is one small glass. Its step scatters from glass to glass by 0.6 to 1.2 V, depending on the layer, so only the mean of many is a prediction. A state's shares are as the DFT code divides it among the atoms, and another division would give other shares.", "zero_of_the_shifts": "The blank only adds HfO₂ to HfO₂, which should shift nothing, yet its vacuum step lies 0.26 ± 0.05 V from that of the stack with no layer, for an unknown cause. So the zero of these shifts is unsure by about that much, and those from the blank were mostly more negative than the measured ones.", "threshold_shift_of_all_cells_V": {"mean": -0.809, "standard_error": 0.084, "cells": 128, "mean_from_the_stack_with_no_layer": -0.544}, "r2SCAN": {"vacuum_step_hafnia_less_silica_eV": -0.748, "slab_gap_eV": 3.7, "highest_filled_state_shares": {"O": 0.68, "Si": 0.04, "Hf": 0.0, "Tl": 0.28, "Ge": 0.0}, "lowest_empty_state_shares": {"O": 0.43, "Si": 0.01, "Hf": 0.09, "Tl": 0.42, "Ge": 0.05}, "threshold_shift_V": -0.878, "largest_force_left_eV_per_angstrom": 0.113, "dopants": {"Ge": {"effective_coordination_number": 4.18, "oxygen_bond_angstrom": 1.775, "share_of_its_oxygens_on_Si": 0.07, "share_of_its_oxygens_on_Hf": 0.71}, "Tl": {"effective_coordination_number": 3.31, "oxygen_bond_angstrom": 2.649, "share_of_its_oxygens_on_Si": 0.35, "share_of_its_oxygens_on_Hf": 0.59}}, "Si_O_Si_bridges": 46, "oxygens_on_one_Si": 4, "O_O_bonds": 0}, "structure_from_the_learned_potentials": {"cell_angstrom": [10.5, 10.5, 29.0], "elements": "O Si O O O O O O O O O O O Si Si Si O O Si Si O O O O Si Si O Si Si O Si O Si O O O O Si O Si Si O O O Si O O O O O Si O O O O O O O Si O Si O Si O O Si Si Si Si O O O O Hf O O O Hf O O O Hf O O Hf O O Hf Hf O O Hf O O O O Hf O O O O Hf Hf O Hf O Hf Hf O Hf O O O Hf O O Hf O O Hf O O O Hf Hf O Hf O O O O Hf Hf O O Hf O O O O O Hf O O Tl Ge O O O O O Tl Ge Ge Ge O O Tl O Tl O O", "tags": "100110001110111100110010000011100110110001111101011010011110000111001100121121222111221122211111122121222221211212221121221121112212211221112221111111111111111111", "positions_angstrom": [[6.353, 1.059, 12.158], [8.002, 7.991, 6.025], [7.133, 3.147, 7.396], [8.007, 6.472, 9.435], [1.23, 6.791, 10.44], [8.863, 3.274, 5.488], [6.727, 7.056, 5.638], [1.797, 2.548, 8.475], [7.508, 9.138, 12.024], [4.301, 5.42, 12.872], [1.897, 6.786, 12.91], [3.029, 1.208, 6.561], [9.807, 10.476, 11.894], [6.084, 9.966, 12.179], [9.592, 3.584, 11.799], [2.694, 5.39, 13.287], [7.755, 9.486, 5.364], [6.931, 1.698, 5.139], [4.736, 4.896, 11.382], [1.01, 7.617, 11.818], [6.109, 5.636, 7.771], [7.339, 0.576, 7.5], [10.314, 3.019, 10.418], [2.779, 5.827, 8.377], [5.842, 5.8, 6.184], [6.678, 1.872, 8.266], [9.803, 2.257, 7.944], [6.895, 0.259, 5.941], [4.638, 8.878, 9.469], [2.088, 3.997, 12.66], [1.415, 2.583, 13.138], [10.271, 7.116, 8.156], [10.006, 3.238, 6.626], [9.929, 7.878, 12.236], [5.37, 3.402, 11.451], [5.298, 10.439, 5.943], [5.838, 5.751, 10.536], [6.676, 2.414, 11.346], [10.113, 4.796, 7.071], [2.876, 5.554, 6.777], [8.895, 7.682, 8.815], [7.009, 2.007, 9.812], [9.701, 5.13, 12.008], [5.135, 9.645, 10.856], [9.047, 9.085, 11.533], [8.005, 3.122, 11.896], [8.03, 8.326, 7.61], [3.342, 5.179, 10.621], [1.516, 6.285, 6.192], [5.504, 9.604, 13.668], [0.86, 0.158, 11.369], [4.183, 9.732, 8.109], [7.16, 9.292, 16.311], [0.881, 2.665, 5.976], [4.234, 6.1, 6.054], [9.144, 8.809, 9.94], [2.58, 5.262, 14.896], [3.465, 7.859, 9.91], [2.688, 6.438, 9.832], [3.01, 3.944, 6.584], [10.464, 6.344, 6.732], [6.355, 4.455, 5.369], [4.367, 0.51, 7.147], [10.306, 2.769, 13.06], [0.718, 0.647, 9.819], [6.41, 6.412, 9.165], [2.219, 2.569, 6.895], [7.271, 3.165, 5.783], [0.382, 2.13, 9.192], [5.856, 7.921, 9.024], [9.401, 7.14, 5.726], [5.075, 1.674, 8.049], [7.546, 10.003, 19.742], [9.205, 10.105, 23.433], [3.986, 7.185, 20.133], [0.342, 7.323, 20.27], [5.704, 8.642, 22.039], [9.218, 5.986, 19.748], [2.204, 0.865, 21.853], [2.205, 3.39, 22.041], [7.455, 0.899, 23.808], [0.471, 8.531, 18.668], [4.252, 3.066, 16.448], [6.868, 1.938, 15.42], [7.454, 7.523, 22.329], [3.953, 6.149, 23.8], [6.308, 3.558, 17.955], [2.327, 3.704, 16.033], [2.205, 10.107, 23.434], [3.956, 8.957, 23.86], [9.203, 0.859, 21.85], [7.696, 8.573, 18.186], [7.493, 2.065, 20.189], [7.365, 4.792, 20.004], [3.735, 9.818, 19.85], [7.544, 7.315, 20.135], [5.598, 0.161, 19.806], [3.955, 0.899, 23.804], [2.205, 8.64, 22.042], [5.695, 8.759, 18.712], [5.705, 6.116, 21.848], [4.122, 2.944, 18.596], [3.954, 2.274, 22.334], [9.204, 3.385, 22.044], [5.705, 4.858, 23.43], [7.452, 3.709, 23.859], [3.953, 7.526, 22.331], [0.451, 3.319, 18.512], [7.454, 8.957, 23.856], [3.725, 8.469, 18.221], [3.83, 1.911, 20.279], [0.456, 3.706, 23.859], [0.584, 4.843, 19.833], [5.706, 10.108, 23.433], [9.206, 8.636, 22.041], [0.452, 6.147, 23.809], [9.222, 0.632, 19.706], [4.526, 6.43, 17.654], [9.208, 6.109, 21.848], [2.156, 0.609, 19.698], [2.199, 6.114, 21.85], [3.955, 3.708, 23.859], [6.254, 4.778, 15.57], [2.458, 5.75, 19.656], [0.454, 7.52, 22.334], [2.204, 1.962, 18.167], [5.788, 6.165, 19.596], [5.758, 7.277, 15.064], [0.455, 8.956, 23.861], [7.454, 6.15, 23.8], [4.241, 9.222, 16.311], [2.204, 4.858, 23.432], [7.453, 2.272, 22.334], [0.446, 2.028, 20.157], [2.003, 2.284, 14.616], [0.455, 2.271, 22.333], [5.704, 3.391, 22.039], [7.001, 6.556, 17.714], [4.326, 4.654, 19.736], [0.458, 10.0, 20.068], [5.707, 0.865, 21.852], [9.205, 4.857, 23.433], [0.452, 0.897, 23.805], [9.089, 2.09, 18.273], [8.992, 0.978, 15.577], [5.708, 9.018, 15.353], [2.031, 9.711, 17.992], [0.417, 3.628, 16.498], [2.42, 4.355, 18.078], [9.426, 7.258, 18.127], [2.058, 7.186, 18.292], [7.758, 6.064, 12.84], [7.786, 3.348, 18.964], [5.802, 6.231, 16.448], [6.021, 3.139, 16.198], [1.536, 9.179, 11.6], [9.112, 4.473, 18.324], [9.357, 5.488, 15.91], [9.409, 9.789, 18.061], [2.131, 10.161, 15.266], [1.716, 1.252, 12.217], [5.261, 1.252, 18.281]]}, "structure_after_r2SCAN": {"cell_angstrom": [10.5, 10.5, 29.0], "elements": "O Si O O O O O O O O O O O Si Si Si O O Si Si O O O O Si Si O Si Si O Si O Si O O O O Si O Si Si O O O Si O O O O O Si O O O O O O O Si O Si O Si O O Si Si Si Si O O O O Hf O O O Hf O O O Hf O O Hf O O Hf Hf O O Hf O O O O Hf O O O O Hf Hf O Hf O Hf Hf O Hf O O O Hf O O Hf O O Hf O O O Hf Hf O Hf O O O O Hf Hf O O Hf O O O O O Hf O O Tl Ge O O O O O Tl Ge Ge Ge O O Tl O Tl O O", "tags": "100110001110111100110010000011100110110001111101011010011110000111001100121121222111221122211111122121222221211212221121221121112212211221112221111111111111111111", "positions_angstrom": [[6.376, 1.071, 12.117], [8.002, 7.991, 6.025], [7.133, 3.147, 7.396], [8.006, 6.48, 9.442], [1.216, 6.782, 10.404], [8.863, 3.274, 5.488], [6.727, 7.056, 5.638], [1.797, 2.548, 8.475], [7.51, 9.16, 11.982], [4.295, 5.418, 12.837], [1.895, 6.774, 12.862], [3.029, 1.208, 6.561], [9.825, 10.482, 11.859], [6.085, 9.989, 12.108], [9.618, 3.575, 11.776], [2.686, 5.371, 13.229], [7.755, 9.486, 5.364], [6.931, 1.698, 5.139], [4.73, 4.891, 11.356], [0.995, 7.604, 11.784], [6.109, 5.636, 7.771], [7.339, 0.576, 7.5], [10.328, 3.008, 10.394], [2.779, 5.827, 8.377], [5.842, 5.8, 6.184], [6.678, 1.872, 8.266], [9.803, 2.257, 7.944], [6.895, 0.259, 5.941], [4.639, 8.875, 9.45], [2.099, 3.974, 12.584], [1.449, 2.538, 13.028], [10.271, 7.116, 8.156], [10.006, 3.238, 6.626], [9.923, 7.883, 12.221], [5.375, 3.403, 11.43], [5.298, 10.439, 5.943], [5.827, 5.742, 10.507], [6.692, 2.434, 11.33], [10.113, 4.796, 7.071], [2.876, 5.554, 6.777], [8.895, 7.682, 8.815], [7.028, 2.024, 9.799], [9.756, 5.118, 11.996], [5.143, 9.683, 10.791], [9.052, 9.098, 11.515], [8.017, 3.159, 11.867], [8.03, 8.326, 7.61], [3.334, 5.174, 10.602], [1.516, 6.285, 6.192], [5.449, 9.604, 13.548], [0.863, 0.134, 11.286], [4.183, 9.732, 8.109], [7.158, 9.225, 16.103], [0.881, 2.665, 5.976], [4.234, 6.1, 6.054], [9.159, 8.813, 9.925], [2.568, 5.227, 14.83], [3.475, 7.852, 9.909], [2.685, 6.44, 9.825], [3.01, 3.944, 6.584], [10.464, 6.344, 6.732], [6.355, 4.455, 5.369], [4.367, 0.51, 7.147], [10.337, 2.722, 12.999], [0.681, 0.607, 9.739], [6.41, 6.416, 9.157], [2.219, 2.569, 6.895], [7.271, 3.165, 5.783], [0.381, 2.116, 9.173], [5.86, 7.922, 9.009], [9.401, 7.14, 5.726], [5.075, 1.674, 8.049], [7.549, 9.892, 19.511], [9.206, 9.984, 23.179], [3.992, 7.064, 19.885], [0.332, 7.213, 20.023], [5.706, 8.52, 21.786], [9.218, 5.881, 19.498], [2.206, 0.743, 21.599], [2.207, 3.268, 21.787], [7.456, 0.777, 23.555], [0.468, 8.426, 18.434], [4.272, 2.945, 16.218], [6.912, 1.902, 15.107], [7.455, 7.401, 22.075], [3.954, 6.028, 23.547], [6.327, 3.47, 17.685], [2.342, 3.598, 15.872], [2.206, 9.985, 23.18], [3.957, 8.836, 23.607], [9.204, 0.737, 21.596], [7.695, 8.465, 17.958], [7.5, 1.962, 19.94], [7.364, 4.676, 19.753], [3.726, 9.7, 19.606], [7.545, 7.202, 19.879], [5.597, 0.036, 19.567], [3.956, 0.778, 23.55], [2.206, 8.518, 21.788], [5.695, 8.651, 18.473], [5.707, 5.994, 21.594], [4.158, 2.82, 18.359], [3.956, 2.153, 22.08], [9.206, 3.263, 21.791], [5.706, 4.737, 23.176], [7.453, 3.587, 23.606], [3.954, 7.404, 22.077], [0.448, 3.213, 18.287], [7.455, 8.835, 23.602], [3.72, 8.353, 17.992], [3.835, 1.783, 20.021], [0.457, 3.584, 23.606], [0.584, 4.744, 19.582], [5.707, 9.986, 23.179], [9.208, 8.514, 21.788], [0.453, 6.026, 23.556], [9.217, 0.517, 19.458], [4.52, 6.329, 17.412], [9.209, 5.987, 21.595], [2.157, 0.498, 19.434], [2.2, 5.992, 21.597], [3.956, 3.587, 23.605], [6.191, 4.696, 15.296], [2.468, 5.638, 19.423], [0.455, 7.398, 22.081], [2.228, 1.855, 17.895], [5.795, 6.04, 19.351], [5.761, 7.225, 14.844], [0.456, 8.834, 23.607], [7.455, 6.028, 23.547], [4.223, 9.136, 16.122], [2.206, 4.736, 23.179], [7.455, 2.15, 22.081], [0.455, 1.909, 19.897], [2.064, 2.168, 14.469], [0.456, 2.149, 22.08], [5.706, 3.27, 21.785], [7.008, 6.449, 17.454], [4.35, 4.534, 19.49], [0.461, 9.89, 19.832], [5.708, 0.744, 21.598], [9.206, 4.735, 23.179], [0.454, 0.775, 23.551], [9.086, 1.98, 18.026], [8.999, 0.878, 15.456], [5.692, 8.954, 15.185], [2.021, 9.608, 17.743], [0.424, 3.514, 16.281], [2.435, 4.238, 17.878], [9.431, 7.147, 17.878], [2.054, 7.072, 18.068], [7.755, 6.069, 12.738], [7.788, 3.239, 18.707], [5.791, 6.142, 16.203], [6.029, 3.048, 15.934], [1.528, 9.158, 11.535], [9.12, 4.363, 18.092], [9.364, 5.367, 15.696], [9.407, 9.691, 17.824], [2.109, 10.016, 15.073], [1.748, 1.252, 12.055], [5.313, 1.142, 18.042]]}, "run_times": ["melt and quench of 2 cells with the learned potential PET-MAD, 64 runs (162 atoms): 2,270 to 5,699 s each on 4 vCPUs (AMD EPYC, Intel Xeon).", "r²SCAN relaxation, 128 runs (162 atoms): 89 to 699 s each on 16 vCPUs (AMD EPYC, Intel Xeon).", "HSE06 single point, 4 runs (162 atoms): 408 to 1,136 s each on 16 vCPUs (AMD EPYC, Intel Xeon)."]}